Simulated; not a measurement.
{"formula": "Cr2Ga0.5Al0.5C", "space_group": "P6_3/mmc", "property": "random alloy", "of": {"alloy": "Cr2Ga1-xAlxC", "x": 0.5}, "method": {"name": "r²SCAN on a special quasirandom cell of 64 atoms, at 0 K and without the entropy of mixing", "program": "The DFT code, and icet 4.0 for the arrangement", "known_error": "We have no test on such alloys, and in our tests on eight alloys of two metals, the mixing energy missed the measured or fitted one by 17 meV per atom on average, and by 48 in Cu–Au."}, "notes": ["In our tests on metals, r²SCAN made strong magnets' moments 14% too large on average, and gave moments to many that have no magnetic order, which can also shift a mixing energy.", "The distances are means over each shared site's 12 nearest atoms.", "r²SCAN puts the magnetic metals Cr, Fe and Co too low in energy beside many of their compounds, so one that has been made can seem unstable, most of all where that element is among its competing phases. In our tests, the formation energies of CoSb, Co₂P, Zr₂Co, HfCo₂, FeGe, FeSi and Cr₃Si lay about 0.1 to 0.2 eV per atom above measured ones, but those of Pt's alloys with Cr or Fe (CrPt₃, FePt, FePt₃ and Fe₃Pt) lay about as far below."], "caution": "Some of these results are doubtful; see the notes after them.", "structure": {"cell": {"a": 2.945, "c": 12.611}, "sites": [["Cr", "4f", "1/3", "2/3", 0.5829], [{"Ga": 0.5, "Al": 0.5}, "2c", "1/3", "2/3", 0.25], ["C", "2a", 0, 0, 0]], "relaxed_in": "r²SCAN", "starting_structure": "one between the relaxed Cr2GaC and Cr2AlC, both begun in the structure of Cr2GaC, which is a calculated one from the Materials Project"}, "values": {"mixing_energy_meV_per_atom": 19.6, "interaction_parameter_eV_per_shared_site": 0.313, "formation_energy_eV_per_atom": -0.098, "net_spin_moment_μB_per_atom": 0.0, "mean_sizes_of_spin_moments_in_atomic_spheres_μB": {"Cr": 1.78, "Al": 0.09, "Ga": 0.09}, "density_g_per_cm3": 5.76, "volume_Å3_per_atom": 11.84, "volume_above_vegards_law_percent": 2.4, "mean_nearest_neighbour_distances_Å": {"Cr–Ga": 2.71, "Cr–Al": 2.71, "Ga–Ga": 2.97, "Ga–Al": 2.94, "Al–Al": 2.93}}, "ground_state": {"method": "r²SCAN", "program": "dft", "energy_above_hull_meV_per_atom": 20}, "notes_on_the_results": {"notes": ["Those differ slightly, which adds to the error of any difference between the runs, and can by itself fail a check.", "The mixing energy takes the end members on the cell's own k-points, and would be 19.6 meV per atom with them on their usual meshes. In our tests on small cells of metals, the k-points left errors of up to 4 meV per atom in the mixing energy.", "The cell's spins were started in the antiferromagnetic order that was found for Cr2GaC. No other start was tried, so a lower state may exist, and a real alloy's spins may be disordered. The mixing energy is taken from each end member's own lowest state, which for Cr2AlC is antiferromagnetic.", "The structure is the supercell's average, in Cr2GaC's symmetry, and the atoms lie up to 0.04 Å from its sites. A learned potential took the relaxation's first steps, and DFT finished it.", "The formation energy is relative to antiferromagnetic bcc Cr, fcc Al, α-Ga and graphite.", "Another structure of this formula, one from the Materials Project in space group P-6m2, lies 15 meV per atom below the crystal. That structure has a formation energy of −0.113 eV per atom and 11.3 Å³ per atom, and is listed with 8 atoms in its primitive cell. On its own mesh of k-points, that structure's gap is zero in r²SCAN."]}, "run_times": {"this_property": ["r²SCAN single point, 17 runs (8 atoms): from 6 s (128 k-points, spin-polarised) to 20 s (1,156 k-points, spin-polarised) on 4 vCPUs (AMD EPYC), summing to 3.7 min.", "r²SCAN single point, 5 runs (16 atoms, spin-polarised, light settings): from 6 s (294 k-points) to 20 s (392 k-points) on 16 vCPUs (AMD EPYC), summing to 61 s.", "r²SCAN relaxation (8 atoms, 507 k-points, spin-polarised, 9 steps): 27 s on 4 vCPUs (Intel Xeon 6975P-C).", "r²SCAN relaxation, 6 runs (spin-polarised): from 11 s (8 atoms, 507 k-points, 5 steps) to 26 s (16 atoms, 216 k-points, 7 steps) on 16 vCPUs (AMD EPYC), summing to 92 s.", "r²SCAN relaxation, with its SCF unconverged, 2 runs (8 atoms, 507 k-points, spin-polarised): 39 to 58 s each on 16 vCPUs (AMD EPYC).", "r²SCAN relaxation, 2 runs (8 atoms, 507 k-points, spin-polarised): 70 s (5 steps) and 3.0 min (6 steps) on 16 vCPUs (AMD EPYC).", "r²SCAN single point with band energies (8 atoms, 1,156 k-points, bands at 216 k-points, spin-polarised): 17 s on 16 vCPUs (AMD EPYC).", "The learned potential PET-OMat, first guess at the structure, which DFT may not use (8 atoms): 8 s on 4 vCPUs (AMD EPYC).", "r²SCAN single point, 13 runs (8 atoms): from 6 s (588 k-points, light settings) to 2.2 min (960 k-points, spin-polarised) on 4 vCPUs, summing to 4.6 min.", "r²SCAN single point, 10 runs (spin-polarised): from 7 s (16 atoms, 294 k-points, light settings) to 5.4 min (64 atoms, 120 k-points) on 16 vCPUs (AMD EPYC), summing to 8.1 min.", "r²SCAN relaxation, 7 runs (spin-polarised): from 10 s (8 atoms, 507 k-points, 7 steps) to 7.1 min (64 atoms, 75 k-points, 7 steps) on 16 vCPUs, summing to 8.7 min.", "r²SCAN single point (8 atoms, 588 k-points, spin-polarised, light settings): 3.9 min on 4 vCPUs (AMD EPYC).", "r²SCAN single point with band energies (16 atoms, 504 k-points, bands at 222 k-points, spin-polarised): 17 s on 16 vCPUs (AMD EPYC).", "The learned potential PET-OMat, relaxations of the shaken end members, with the choice of their supercell (64 atoms): 26 s on 4 vCPUs (AMD EPYC).", "icet and the learned potential PET-OMat, search for a special quasirandom structure, and its relaxation to start DFT from (64 atoms): 29 s on 4 vCPUs (AMD EPYC).", "Together these used 7.8 vCPU-hours.", "Its runs, timed or not, include those on its pure end members."]}}